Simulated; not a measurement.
{"material": "amorphous Al₀.₅Zr₀.₅O₁.₂₇N₀.₃₂ on monolayer MoSe₂", "family": "amorphous insulators on monolayer channels", "design": {"channel": "MoSe2", "host": "Zr", "guest": "Al", "share": 0.5, "nitrogen": 0.2}, "what": "one periodic stack of amorphous Al₀.₅Zr₀.₅O₁.₂₇N₀.₃₂ and monolayer MoSe₂, with two interfaces", "formula": "Al26Mo12Zr26H8N18O68Se24", "method": "A stack is periodic, with one perfect trigonal prismatic sheet of 12 formula units between the two faces of a film of the insulator. The film was melted and quenched alone by the learned potential PET-MAD, with every mass set to 25 u, and four hydrogens on each face, which extra anions balance (two H₂O in an oxide). Restraints kept it within 21 Å, the anions apart, and each hydrogen on an anion near its face. That potential, with D3's dispersion, laid the sheet on the film and set the stack's height. Then r²SCAN+rVV10 relaxed its atoms for up to about eight steps at Γ, and r²SCAN at one other k-point lined up the sheet and the film's middle by the potentials at their atoms. The insulator's edges are medians over 6 cells of the glass alone, which PET-MAD quenched and r²SCAN relaxed. They are from PBE0 with 1/ε∞ of exact exchange, in one snapshot of PET-MAD's zero-point and 300 K vibrations. The sheet is cut from the 2H crystal, as r²SCAN+rVV10 relaxes that. Its edges are the free sheet's in HSE06, each moved as spin–orbit coupling moves r²SCAN's. The code is our DFT code, but for the crystal, the spin–orbit shifts and the glass's ε∞, which are VASP's.", "check_against_measurements": {"summary": "This method failed its check, against 20 barriers for holes by photoemission on MoS₂ and WS₂ of one or more layers. A change of insulator was 1.31 eV off (root mean square), where 0.5 was allowed and predicting no change gives 1.28. The values were 1.0 eV off, and the worst, one each of TiO₂ and ZnO, 2.5 eV. Three changes of channel on silica were 0.95 eV off, against 0.57. Six conduction edges by internal photoemission were from 0.4 eV too low to 1.4 eV too high. These figures are from before hydrogen was tethered to the anions in the melt. The channel's gap, which the barrier for electrons subtracts, is unchecked, as are the density, the permittivity and the bonds.", "properties": {}}, "caveats": ["The barriers rest on the dipoles of the film's faces, which the potential and the assumed amount of hydrogen set, and the standard errors leave that out. The potential feels no long-range field, and nothing keeps a film unpolarised. So a stack's barriers are for the film's middle, between faces whose own can differ by 2 eV. An insulator that is grown on a sheet may meet it quite differently, and its screening of the sheet's gap isn't included.", "A stack has a gap if r²SCAN gives it over 0.3 eV at its one k-point. The others are averaged in, and the mean is unsound if they are the majority.", "By our own rule, a cell is partly crystallised if its cations' strongest Bragg peak is over half a perfect crystal's. Glassy ones have 0.15 to 0.4 of it, and some lie between.", "The hybrid's gaps of these glasses can miss those of real films by about 2 eV either way. Silica's is 9.9 eV against a measured 8.9 (Afanas'ev and Stesmans, 2000).", "The quick quench leaves defects in some films, such as molecules of water, or silicon with under four anions."], "this_stack": {"electron_barrier_ev": 1.385, "hole_barrier_ev": 1.738, "r2scan_gap_at_one_k_point_ev": 1.777}, "mean_of_all_stacks": {"electron_barrier_ev": 1.454, "hole_barrier_ev": 1.669, "percent_with_a_gap": 100.0}, "partly_crystallised": false, "strongest_bragg_peak_of_the_cations": 0.222, "closest_pair_across_without_hydrogen": {"atoms": "Se–O", "angstrom": 3.09}, "hydrogens_on_no_anion": 0, "oxygens_with_two_or_more_hydrogens": 0, "quench_ps": 14.1, "structure_from_learned_potential": {"lattice_angstrom": [[11.46, 0.0, 0.0], [-5.73, 9.924, 0.0], [0.0, 0.0, 25.56]], "sites_fractional": [["Mo", 0.178, 0.6772, 0.0638], ["Se", 0.8457, 0.3454, 0.9975], ["Se", 0.8463, 0.3458, 0.1268], ["Mo", 0.3471, 0.0155, 0.0631], ["Se", 0.014, 0.6786, 0.9977], ["Se", 0.0113, 0.6793, 0.1274], ["Mo", 0.1801, 0.1802, 0.0612], ["Se", 0.8466, 0.8458, 0.9968], ["Se", 0.8466, 0.8463, 0.1265], ["Mo", 0.3472, 0.5135, 0.0618], ["Se", 0.0124, 0.1796, 0.9968], ["Se", 0.0138, 0.1794, 0.1263], ["Mo", 0.5158, 0.8459, 0.0638], ["Se", 0.1796, 0.5137, 0.9977], ["Se", 0.18, 0.5107, 0.1276], ["Mo", 0.5133, 0.346, 0.0617], ["Se", 0.1807, 0.0125, 0.997], ["Se", 0.1788, 0.014, 0.1261], ["Mo", 0.6798, 0.6793, 0.0619], ["Se", 0.3472, 0.3471, 0.9966], ["Se", 0.3469, 0.3469, 0.1256], ["Mo", 0.8465, 0.0128, 0.0618], ["Se", 0.5137, 0.6807, 0.9975], ["Se", 0.5135, 0.6775, 0.1275], ["Mo", 0.6791, 0.179, 0.0625], ["Se", 0.3472, 0.8461, 0.0021], ["Se", 0.3466, 0.8466, 0.128], ["Mo", 0.8461, 0.5123, 0.0622], ["Se", 0.5131, 0.1789, 0.9974], ["Se", 0.5134, 0.1811, 0.1274], ["Mo", 0.013, 0.8459, 0.0618], ["Se", 0.6804, 0.5128, 0.9972], ["Se", 0.6789, 0.5124, 0.1266], ["Mo", 0.013, 0.3458, 0.062], ["Se", 0.6786, 0.0119, 0.9977], ["Se", 0.6819, 0.0139, 0.1276], ["Zr", 0.8514, 0.7405, 0.3866], ["N", 0.8718, 0.6426, 0.5301], ["O", 0.3269, 0.3526, 0.3988], ["Zr", 0.487, 0.6388, 0.7415], ["Al", 0.17, 0.7367, 0.3772], ["O", 0.7512, 0.6781, 0.8467], ["N", 0.8914, 0.1843, 0.4971], ["Zr", 0.5486, 0.1959, 0.562], ["N", 0.8173, 0.5741, 0.6401], ["Al", 0.2677, 0.0218, 0.7909], ["O", 0.625, 0.7378, 0.2819], ["Zr", 0.2816, 0.8053, 0.7183], ["O", 0.5488, 0.3363, 0.8216], ["Al", 0.0442, 0.0884, 0.3586], ["O", 0.8614, 0.078, 0.6078], ["Zr", 0.7298, 0.4764, 0.4816], ["Al", 0.9961, 0.3571, 0.4797], ["O", 0.7218, 0.3771, 0.5499], ["O", 0.1472, 0.2403, 0.5977], ["Al", 0.3757, 0.2788, 0.4477], ["Al", 0.0275, 0.6709, 0.4845], ["O", 0.4237, 0.6135, 0.3928], ["O", 0.0157, 0.0723, 0.4268], ["N", 0.7819, 0.383, 0.3211], ["Zr", 0.5482, 0.9073, 0.5321], ["N", 0.3893, 0.14, 0.7427], ["N", 0.103, 0.8753, 0.486], ["N", 0.5513, 0.7952, 0.5959], ["O", 0.9502, 0.4811, 0.4957], ["O", 0.8803, 0.9098, 0.6679], ["O", 0.5219, 0.0894, 0.8621], ["Zr", 0.0095, 0.025, 0.6053], ["Al", 0.5755, 0.2024, 0.4341], ["O", 0.331, 0.4719, 0.5843], ["O", 0.6862, 0.5494, 0.3612], ["N", 0.1962, 0.076, 0.3312], ["Zr", 0.9323, 0.571, 0.7057], ["O", 0.0953, 0.9648, 0.7758], ["O", 0.6872, 0.9098, 0.4793], ["O", 0.8408, 0.8123, 0.4571], ["Zr", 0.5289, 0.5862, 0.3291], ["Zr", 0.2875, 0.2767, 0.2984], ["N", 0.1203, 0.5544, 0.8436], ["O", 0.171, 0.4531, 0.5041], ["O", 0.0325, 0.5298, 0.6475], ["Al", 0.1739, 0.7364, 0.8462], ["N", 0.188, 0.7041, 0.449], ["Zr", 0.7043, 0.9153, 0.6438], ["O", 0.1106, 0.2571, 0.3359], ["Zr", 0.9148, 0.4534, 0.3805], ["O", 0.0419, 0.7714, 0.3513], ["O", 0.7292, 0.4131, 0.7268], ["Zr", 0.6095, 0.4592, 0.6689], ["O", 0.5214, 0.291, 0.4823], ["Al", 0.8281, 0.1754, 0.5618], ["O", 0.8722, 0.0063, 0.7879], ["N", 0.9172, 0.9146, 0.3312], ["O", 0.2268, 0.2039, 0.2285], ["Zr", 0.3892, 0.3137, 0.7736], ["Al", 0.2153, 0.3452, 0.5398], ["O", 0.0538, 0.8726, 0.5874], ["Al", 0.485, 0.6158, 0.6026], ["O", 0.1459, 0.0451, 0.6646], ["O", 0.9953, 0.2888, 0.816], ["N", 0.2875, 0.8712, 0.7956], ["O", 0.447, 0.568, 0.6696], ["O", 0.6498, 0.816, 0.7207], ["O", 0.1449, 0.379, 0.6852], ["Zr", 0.2201, 0.4495, 0.3742], ["O", 0.2827, 0.0949, 0.4372], ["O", 0.0533, 0.7812, 0.8635], ["O", 0.1764, 0.2504, 0.7761], ["O", 0.8529, 0.2745, 0.6849], ["O", 0.2474, 0.2429, 0.4976], ["Al", 0.7779, 0.6601, 0.5875], ["O", 0.7393, 0.0246, 0.3264], ["Zr", 0.9346, 0.831, 0.8297], ["O", 0.3263, 0.8058, 0.8858], ["N", 0.5, 0.2178, 0.3738], ["O", 0.676, 0.1592, 0.7771], ["O", 0.6018, 0.5583, 0.5968], ["O", 0.006, 0.4801, 0.7553], ["Al", 0.9523, 0.4191, 0.821], ["Zr", 0.3516, 0.1322, 0.6649], ["Al", 0.2668, 0.3717, 0.6444], ["N", 0.5604, 0.2633, 0.6423], ["Zr", 0.7155, 0.5277, 0.7981], ["Zr", 0.5784, 0.7059, 0.4498], ["O", 0.7442, 0.3366, 0.4317], ["O", 0.0221, 0.3691, 0.4105], ["Al", 0.9343, 0.8305, 0.5197], ["Al", 0.2483, 0.6431, 0.505], ["Zr", 0.0071, 0.8699, 0.709], ["O", 0.3048, 0.91, 0.3808], ["Al", 0.6172, 0.3734, 0.3366], ["N", 0.8919, 0.6977, 0.7597], ["O", 0.3416, 0.0711, 0.5795], ["O", 0.3557, 0.4909, 0.7933], ["O", 0.7915, 0.3908, 0.8362], ["O", 0.6075, 0.5587, 0.4718], ["Zr", 0.6955, 0.9854, 0.7666], ["N", 0.107, 0.769, 0.6872], ["Zr", 0.2934, 0.9152, 0.4653], ["Al", 0.0667, 0.9051, 0.3068], ["O", 0.9423, 0.338, 0.5865], ["Al", 0.1306, 0.0614, 0.4738], ["N", 0.6421, 0.0894, 0.5729], ["Al", 0.0233, 0.1479, 0.8109], ["O", 0.9003, 0.6048, 0.426], ["Al", 0.0028, 0.3646, 0.6519], ["Al", 0.7413, 0.8762, 0.3201], ["O", 0.5404, 0.865, 0.8094], ["Zr", 0.6703, 0.2148, 0.6996], ["O", 0.0283, 0.0475, 0.8647], ["O", 0.9947, 0.0171, 0.5213], ["Al", 0.8735, 0.0271, 0.4736], ["Al", 0.4418, 0.9255, 0.8394], ["O", 0.4981, 0.3956, 0.2975], ["O", 0.3578, 0.9377, 0.6584], ["O", 0.6776, 0.7666, 0.3784], ["N", 0.5666, 0.5071, 0.7465], ["Zr", 0.9246, 0.513, 0.5792], ["O", 0.3216, 0.4772, 0.3056], ["O", 0.3034, 0.6437, 0.7326], ["O", 0.5092, 0.053, 0.4726], ["O", 0.3646, 0.3183, 0.6798], ["O", 0.0997, 0.8914, 0.2423], ["O", 0.6451, 0.0213, 0.6922], ["O", 0.4264, 0.6976, 0.4965], ["O", 0.1244, 0.664, 0.5539], ["Zr", 0.2183, 0.8612, 0.5943], ["Al", 0.6294, 0.2364, 0.8288], ["O", 0.8166, 0.825, 0.5733], ["Zr", 0.1689, 0.4371, 0.7679], ["O", 0.2949, 0.1415, 0.8417], ["O", 0.3451, 0.853, 0.5351], ["O", 0.1229, 0.5758, 0.3516], ["Al", 0.3292, 0.0755, 0.3696], ["H", 0.1835, 0.108, 0.2218], ["H", 0.6564, 0.0264, 0.3271], ["H", 0.0515, 0.8103, 0.2222], ["H", 0.7808, 0.31, 0.2978], ["H", 0.1206, 0.078, 0.8755], ["H", 0.1572, 0.5352, 0.8768], ["H", 0.3368, 0.8084, 0.9237], ["H", 0.3709, 0.158, 0.8635]]}, "structure_after_r2scan": {"lattice_angstrom": [[11.46, 0.0, 0.0], [-5.73, 9.924, 0.0], [0.0, 0.0, 25.56]], "sites_fractional": [["Mo", 0.256, 0.72, 0.0597], ["Se", 0.9217, 0.3863, 0.9936], ["Se", 0.9225, 0.3867, 0.1237], ["Mo", 0.4228, 0.0551, 0.0595], ["Se", 0.0898, 0.7198, 0.9941], ["Se", 0.0884, 0.72, 0.1239], ["Mo", 0.2558, 0.2203, 0.0586], ["Se", 0.9224, 0.8861, 0.9934], ["Se", 0.9227, 0.8872, 0.1236], ["Mo", 0.4231, 0.5538, 0.059], ["Se", 0.0896, 0.2205, 0.9933], ["Se", 0.0889, 0.2203, 0.1234], ["Mo", 0.5913, 0.8868, 0.0599], ["Se", 0.2565, 0.5542, 0.994], ["Se", 0.2556, 0.5525, 0.1242], ["Mo", 0.5895, 0.3873, 0.0589], ["Se", 0.2564, 0.0536, 0.9936], ["Se", 0.2551, 0.0536, 0.1238], ["Mo", 0.7559, 0.7198, 0.0587], ["Se", 0.423, 0.3874, 0.9937], ["Se", 0.4222, 0.3864, 0.1239], ["Mo", 0.923, 0.0538, 0.0583], ["Se", 0.5896, 0.7206, 0.994], ["Se", 0.5899, 0.7191, 0.1245], ["Mo", 0.7555, 0.2198, 0.0589], ["Se", 0.426, 0.8892, 0.9965], ["Se", 0.4234, 0.8876, 0.1246], ["Mo", 0.9222, 0.5532, 0.0587], ["Se", 0.589, 0.2206, 0.9939], ["Se", 0.5897, 0.2213, 0.1242], ["Mo", 0.0895, 0.8869, 0.0586], ["Se", 0.7559, 0.5535, 0.9935], ["Se", 0.756, 0.5537, 0.124], ["Mo", 0.0891, 0.3867, 0.0585], ["Se", 0.7556, 0.053, 0.9938], ["Se", 0.7578, 0.0545, 0.1242], ["Zr", 0.8339, 0.7386, 0.3905], ["N", 0.8548, 0.6365, 0.5321], ["O", 0.3135, 0.3479, 0.3976], ["Zr", 0.4593, 0.6231, 0.7418], ["Al", 0.1551, 0.7307, 0.378], ["O", 0.7267, 0.6599, 0.8461], ["N", 0.8708, 0.1673, 0.4962], ["Zr", 0.5301, 0.1837, 0.5598], ["N", 0.8035, 0.5601, 0.6401], ["Al", 0.243, 0.0061, 0.7935], ["O", 0.6106, 0.7315, 0.2841], ["Zr", 0.2643, 0.7944, 0.7201], ["O", 0.5253, 0.3189, 0.8188], ["Al", 0.0303, 0.0824, 0.36], ["O", 0.8457, 0.0696, 0.6094], ["Zr", 0.7105, 0.4732, 0.4826], ["Al", 0.9719, 0.3413, 0.4793], ["O", 0.7001, 0.368, 0.5495], ["O", 0.1292, 0.2365, 0.6008], ["Al", 0.355, 0.2731, 0.4479], ["Al", 0.0103, 0.6653, 0.4862], ["O", 0.4002, 0.6065, 0.394], ["O", 0.0058, 0.0678, 0.4283], ["N", 0.7727, 0.3907, 0.3219], ["Zr", 0.5255, 0.8944, 0.5356], ["N", 0.3603, 0.1207, 0.7436], ["N", 0.0914, 0.8713, 0.4895], ["N", 0.5299, 0.7839, 0.5981], ["O", 0.9307, 0.4706, 0.4952], ["O", 0.8677, 0.9046, 0.6711], ["O", 0.4988, 0.0713, 0.8608], ["Zr", 0.9971, 0.0214, 0.6084], ["Al", 0.5569, 0.2002, 0.4331], ["O", 0.3187, 0.4602, 0.5819], ["O", 0.6665, 0.5444, 0.3666], ["N", 0.1792, 0.0683, 0.3317], ["Zr", 0.9167, 0.5536, 0.7059], ["O", 0.0711, 0.9478, 0.7773], ["O", 0.6603, 0.8961, 0.4815], ["O", 0.8336, 0.8229, 0.4606], ["Zr", 0.5122, 0.5812, 0.331], ["Zr", 0.2787, 0.2733, 0.3013], ["N", 0.0952, 0.5342, 0.846], ["O", 0.1474, 0.4378, 0.5042], ["O", 0.0177, 0.5163, 0.6468], ["Al", 0.1484, 0.7168, 0.848], ["N", 0.169, 0.6967, 0.4496], ["Zr", 0.692, 0.8991, 0.6435], ["O", 0.096, 0.2508, 0.3366], ["Zr", 0.8992, 0.4534, 0.3829], ["O", 0.0237, 0.7633, 0.3542], ["O", 0.7094, 0.3983, 0.7263], ["Zr", 0.5967, 0.4419, 0.67], ["O", 0.5043, 0.2923, 0.4801], ["Al", 0.8098, 0.161, 0.5613], ["O", 0.8464, 0.9864, 0.7885], ["N", 0.9002, 0.9065, 0.3342], ["O", 0.2359, 0.212, 0.2294], ["Zr", 0.3644, 0.2983, 0.7731], ["Al", 0.1954, 0.3339, 0.5411], ["O", 0.0316, 0.8615, 0.5899], ["Al", 0.4626, 0.6053, 0.605], ["O", 0.1298, 0.0299, 0.6661], ["O", 0.9685, 0.2683, 0.817], ["N", 0.2607, 0.8543, 0.798], ["O", 0.3964, 0.5505, 0.6697], ["O", 0.6245, 0.7962, 0.7189], ["O", 0.1249, 0.3663, 0.6871], ["Zr", 0.1992, 0.4432, 0.3729], ["O", 0.2685, 0.0893, 0.4374], ["O", 0.0283, 0.7625, 0.8649], ["O", 0.1501, 0.2322, 0.7765], ["O", 0.8394, 0.2667, 0.6845], ["O", 0.2302, 0.2343, 0.4987], ["Al", 0.7622, 0.6523, 0.5906], ["O", 0.7264, 0.0206, 0.3264], ["Zr", 0.9111, 0.8129, 0.8308], ["O", 0.303, 0.7865, 0.8868], ["N", 0.4837, 0.2097, 0.3713], ["O", 0.6506, 0.1398, 0.7752], ["O", 0.5877, 0.5577, 0.6058], ["O", 0.9811, 0.4624, 0.7581], ["Al", 0.9267, 0.3993, 0.8235], ["Zr", 0.3352, 0.1225, 0.6657], ["Al", 0.2574, 0.3747, 0.6469], ["N", 0.5447, 0.2488, 0.6425], ["Zr", 0.6921, 0.5116, 0.7972], ["Zr", 0.5501, 0.6976, 0.4514], ["O", 0.7247, 0.3364, 0.4305], ["O", 0.0009, 0.362, 0.4103], ["Al", 0.922, 0.8265, 0.5243], ["Al", 0.2202, 0.6238, 0.5042], ["Zr", 0.9875, 0.8532, 0.7105], ["O", 0.2899, 0.9027, 0.3813], ["Al", 0.6042, 0.3716, 0.3385], ["N", 0.8703, 0.6806, 0.7597], ["O", 0.3221, 0.0666, 0.5805], ["O", 0.3317, 0.4718, 0.7929], ["O", 0.7652, 0.3711, 0.8364], ["O", 0.5943, 0.5633, 0.4761], ["Zr", 0.6717, 0.966, 0.7657], ["N", 0.0888, 0.7527, 0.689], ["Zr", 0.2776, 0.9097, 0.4661], ["Al", 0.0489, 0.8955, 0.3085], ["O", 0.9218, 0.3256, 0.585], ["Al", 0.1165, 0.0543, 0.4759], ["N", 0.625, 0.0799, 0.5735], ["Al", 0.9974, 0.1287, 0.8112], ["O", 0.8831, 0.6046, 0.4295], ["Al", 0.9872, 0.3497, 0.6499], ["Al", 0.7252, 0.8709, 0.322], ["O", 0.5108, 0.8444, 0.8063], ["Zr", 0.6546, 0.1974, 0.6974], ["O", 0.0022, 0.0291, 0.8652], ["O", 0.9832, 0.0123, 0.5249], ["Al", 0.8551, 0.0079, 0.474], ["Al", 0.4167, 0.9061, 0.8396], ["O", 0.4881, 0.3973, 0.2992], ["O", 0.3379, 0.9259, 0.6583], ["O", 0.6593, 0.7631, 0.3815], ["N", 0.5436, 0.4945, 0.7444], ["Zr", 0.9073, 0.5019, 0.5794], ["O", 0.3065, 0.4714, 0.3063], ["O", 0.2755, 0.6294, 0.7376], ["O", 0.491, 0.0573, 0.4754], ["O", 0.3492, 0.308, 0.6798], ["O", 0.0805, 0.8768, 0.2442], ["O", 0.6346, 0.0086, 0.6909], ["O", 0.3987, 0.6876, 0.4987], ["O", 0.1079, 0.6546, 0.5536], ["Zr", 0.2008, 0.8559, 0.5948], ["Al", 0.6048, 0.2182, 0.827], ["O", 0.7971, 0.8176, 0.5773], ["Zr", 0.1424, 0.4184, 0.7692], ["O", 0.2708, 0.1285, 0.8432], ["O", 0.3301, 0.8566, 0.5373], ["O", 0.1109, 0.5711, 0.3522], ["Al", 0.3134, 0.0673, 0.3693], ["H", 0.1877, 0.1205, 0.2167], ["H", 0.6517, 0.0345, 0.3208], ["H", 0.0321, 0.796, 0.2241], ["H", 0.7814, 0.3411, 0.2905], ["H", 0.0939, 0.0608, 0.8773], ["H", 0.1315, 0.5153, 0.8795], ["H", 0.3199, 0.7735, 0.9227], ["H", 0.3475, 0.1466, 0.8648]]}, "definitions": "The barrier for holes is the channel's valence edge less the insulator's, and that for electrons is the insulator's conduction edge less the channel's. By our own rule, the glass's valence edge passes over one filled level for every 20 anions, which in oxides usually puts it 0.2 to 0.7 eV under the highest, and with nitrogen can put it further. Its conduction edge passes over up to as many empty levels that are spread over fewer than ten atoms.", "run_times": ["r²SCAN and HSE06 on the channel in our DFT code, 2 runs (3 to 12 atoms): 10 to 58 s each on 16 vCPUs (AMD EPYC).", "melt, quench and vibrations of the glass with PET-MAD, 6 runs (114 atoms): 2,313 to 2,635 s each on 4 vCPUs (AMD EPYC).", "r²SCAN relaxation of the glass in our DFT code, 6 runs (114 atoms): 119 to 658 s each on 16 vCPUs (AMD EPYC).", "levels of the glass in our DFT code, once with HSE06 and twice with dielectric-dependent PBE0, 6 runs (114 atoms): 182 to 425 s each on 16 vCPUs (AMD EPYC, Intel Xeon).", "melt and quench of the film with PET-MAD, 16 runs (146 atoms): 2,467 to 2,744 s each on 4 vCPUs (AMD EPYC).", "relaxation of the sheet on the film with PET-MAD and D3, 16 runs (182 atoms): 464 to 958 s each on 4 vCPUs (AMD EPYC).", "r²SCAN+rVV10 relaxation of the stack in our DFT code, 16 runs (182 atoms): 94 to 191 s each on 16 vCPUs (AMD EPYC, Intel Xeon)."]}